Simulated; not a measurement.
{"formula": "C12H12AuClF6N3P", "space_group": "P-1", "property": "electric field gradients and quadrupole couplings", "method": {"name": "r²SCAN+rVV10", "program": "dft", "known_error": "These runs use's own PAW data, which differ from the ground state's."}, "notes": ["The gradients are for atoms at rest. Vzz is the tensor's principal value of largest size. A coupling is the size of eQVzz/h, for the isotope's tabulated quadrupole moment Q (Stone, IAEA, INDC(NDS)-0833, 2021). A site's number counts its element's sites in the structure's order.", "Spin–orbit coupling is left out, which can move the gradients at and beside Au. In our tests it moved some heavy elements' by next to nothing, and Bi's in Bi₂Se₃ by over half.", "Our tests had no ²H, and no ¹⁴N in a molecule. Where water or a CH₃, NH₃ or NH₄ group turns, a measured coupling is an average, and can be far smaller.", "The remaining notes are on the crystal's structure and ground state.", "In a crystal of molecules, the gap in r²SCAN+rVV10 was typically 35 to 45% narrower than by G₀W₀ in our tests."], "caution": "Some of these results are doubtful; see the notes after them.", "values": {"sites": {"N1": {"Vzz_1e21_V_per_m2": -10.4, "asymmetry": 0.12, "isotope": "14N", "quadrupole_coupling_size_MHz": 5.12, "highest_NQR_line_MHz": 3.99}, "N2": {"Vzz_1e21_V_per_m2": 1.51, "asymmetry": 0.85, "isotope": "14N", "quadrupole_coupling_size_MHz": 0.747, "highest_NQR_line_MHz": 0.719}, "N3": {"Vzz_1e21_V_per_m2": 1.47, "asymmetry": 0.74, "isotope": "14N", "quadrupole_coupling_size_MHz": 0.725, "highest_NQR_line_MHz": 0.677}, "H1": {"Vzz_1e21_V_per_m2": 2.48, "asymmetry": 0.06, "isotope": "2H", "quadrupole_coupling_size_MHz": 0.171, "highest_NQR_line_MHz": 0.131}, "H2": {"Vzz_1e21_V_per_m2": 2.53, "asymmetry": 0.07, "isotope": "2H", "quadrupole_coupling_size_MHz": 0.175, "highest_NQR_line_MHz": 0.134}, "H3": {"Vzz_1e21_V_per_m2": 2.76, "asymmetry": 0.08, "isotope": "2H", "quadrupole_coupling_size_MHz": 0.191, "highest_NQR_line_MHz": 0.147}, "H4": {"Vzz_1e21_V_per_m2": 2.78, "asymmetry": 0.07, "isotope": "2H", "quadrupole_coupling_size_MHz": 0.192, "highest_NQR_line_MHz": 0.148}, "H5": {"Vzz_1e21_V_per_m2": 2.72, "asymmetry": 0.04, "isotope": "2H", "quadrupole_coupling_size_MHz": 0.188, "highest_NQR_line_MHz": 0.143}, "H6": {"Vzz_1e21_V_per_m2": 2.39, "asymmetry": 0.05, "isotope": "2H", "quadrupole_coupling_size_MHz": 0.165, "highest_NQR_line_MHz": 0.126}, "H7": {"Vzz_1e21_V_per_m2": 2.69, "asymmetry": 0.03, "isotope": "2H", "quadrupole_coupling_size_MHz": 0.186, "highest_NQR_line_MHz": 0.141}, "H8": {"Vzz_1e21_V_per_m2": 2.4, "asymmetry": 0.06, "isotope": "2H", "quadrupole_coupling_size_MHz": 0.166, "highest_NQR_line_MHz": 0.126}, "H9": {"Vzz_1e21_V_per_m2": 2.67, "asymmetry": 0.05, "isotope": "2H", "quadrupole_coupling_size_MHz": 0.185, "highest_NQR_line_MHz": 0.141}, "H10": {"Vzz_1e21_V_per_m2": 2.72, "asymmetry": 0.05, "isotope": "2H", "quadrupole_coupling_size_MHz": 0.188, "highest_NQR_line_MHz": 0.143}, "H11": {"Vzz_1e21_V_per_m2": 2.59, "asymmetry": 0.08, "isotope": "2H", "quadrupole_coupling_size_MHz": 0.179, "highest_NQR_line_MHz": 0.138}, "H12": {"Vzz_1e21_V_per_m2": 2.61, "asymmetry": 0.07, "isotope": "2H", "quadrupole_coupling_size_MHz": 0.18, "highest_NQR_line_MHz": 0.138}, "Au": {"Vzz_1e21_V_per_m2": 20.1, "asymmetry": 0.22, "Vzz_axis": "at 88° to its shortest bond (to N)", "isotope": "197Au", "quadrupole_coupling_size_MHz": 266, "highest_NQR_line_MHz": 134}, "C1": {"Vzz_1e21_V_per_m2": 2.14, "asymmetry": 0.55}, "C2": {"Vzz_1e21_V_per_m2": 2.23, "asymmetry": 0.56}, "C3": {"Vzz_1e21_V_per_m2": 3.1, "asymmetry": 0.18}, "C4": {"Vzz_1e21_V_per_m2": 3.14, "asymmetry": 0.19}, "C5": {"Vzz_1e21_V_per_m2": -3.12, "asymmetry": 0.74}, "C6": {"Vzz_1e21_V_per_m2": -3.15, "asymmetry": 0.75}, "C7": {"Vzz_1e21_V_per_m2": 4.41, "asymmetry": 0.02}, "C8": {"Vzz_1e21_V_per_m2": 4.45, "asymmetry": 0.04}, "C9": {"Vzz_1e21_V_per_m2": 3.55, "asymmetry": 0.22}, "C10": {"Vzz_1e21_V_per_m2": 3.39, "asymmetry": 0.15}, "C11": {"Vzz_1e21_V_per_m2": -3.59, "asymmetry": 0.83}, "C12": {"Vzz_1e21_V_per_m2": -3.6, "asymmetry": 0.83}, "P": {"Vzz_1e21_V_per_m2": 0.39, "asymmetry": 0.19}, "Cl": {"Vzz_1e21_V_per_m2": 21.5, "asymmetry": 0.15, "isotope": "35Cl", "quadrupole_coupling_size_MHz": 42.4, "highest_NQR_line_MHz": 21.3}, "F1": {"Vzz_1e21_V_per_m2": 18.8, "asymmetry": 0.01}, "F2": {"Vzz_1e21_V_per_m2": 18.7, "asymmetry": 0.02}, "F3": {"Vzz_1e21_V_per_m2": 19.0, "asymmetry": 0.01}, "F4": {"Vzz_1e21_V_per_m2": 18.9, "asymmetry": 0.06}, "F5": {"Vzz_1e21_V_per_m2": 18.9, "asymmetry": 0.05}, "F6": {"Vzz_1e21_V_per_m2": 18.8, "asymmetry": 0.01}}}, "structure": {"cell": {"a": 7.003, "b": 9.038, "c": 12.979, "alpha": 105.84, "beta": 99.4, "gamma": 103.82}, "sites": [["N", "2i", 0.0635, 0.2601, 0.4488], ["N", "2i", 0.2287, 0.5159, 0.6293], ["N", "2i", 0.2331, 0.3777, 0.3086], ["H", "2i", 0.0473, 0.9595, 0.6805], ["H", "2i", 0.0512, 0.8592, 0.4475], ["H", "2i", 0.03, 0.2734, 0.7637], ["H", "2i", 0.0734, -0.0014, 0.1365], ["H", "2i", 0.1428, 0.537, 0.9157], ["H", "2i", 0.2142, 0.1722, 0.5656], ["H", "2i", 0.2013, 0.1411, 0.0101], ["H", "2i", 0.2162, 0.0912, 0.3821], ["H", "2i", 0.3082, 0.7869, 0.8772], ["H", "2i", 0.337, 0.4426, 0.0802], ["H", "2i", 0.3519, 0.7638, 0.6869], ["H", "2i", 0.3548, 0.587, 0.2762], ["Au", "2i", 0.2443, 0.4773, 0.47], ["C", "2i", 0.0901, 0.2258, 0.5527], ["C", "2i", 0.0937, 0.1406, 0.3566], ["C", "2i", 0.1047, 0.3836, 0.7503], ["C", "2i", 0.134, 0.1284, 0.1636], ["C", "2i", 0.1388, 0.3775, 0.6474], ["C", "2i", 0.15, 0.2151, 0.2722], ["C", "2i", 0.1661, 0.5306, 0.8343], ["C", "2i", 0.2032, 0.2083, 0.0935], ["C", "2i", 0.2575, 0.6704, 0.8135], ["C", "2i", 0.2811, 0.3754, 0.132], ["C", "2i", 0.2846, 0.6597, 0.709], ["C", "2i", 0.2936, 0.4576, 0.2407], ["P", "2i", 0.4693, 0.8443, 0.1517], ["Cl", "2i", 0.4128, 0.7438, 0.486], ["F", "2i", 0.2491, 0.7254, 0.1431], ["F", "2i", 0.3103, 0.0377, 0.8405], ["F", "2i", 0.3662, 0.9084, 0.059], ["F", "2i", 0.4258, 0.2188, 0.755], ["F", "2i", 0.434, 0.9845, 0.2476], ["F", "2i", 0.4947, 0.2976, 0.9433]], "relaxed_in": "r²SCAN+rVV10", "starting_structure": "a measured one from the Crystallography Open Database"}, "ground_state": {"method": "r²SCAN+rVV10", "program": "dft", "energy_above_hull_meV_per_atom": 240, "magnetic_order": "none"}, "notes_on_the_results": {"notes": ["By Löwdin's projections in the DFT code, Au's d orbitals hold 9.14 electrons, and dxy + dx²−y² − (dxz + dyz)/2 − dz² is −0.59, with z along the axis of Vzz. These counts move charge from anions to cations, so they compare only between sites with like neighbours, and to about 0.03 electron. A positive imbalance makes Vzz more positive, but uneven p orbitals, which aren't counted, often outweigh it.", "The gradient at Au is less sure than the known error says. Those of linear gold(I) were 11 to 38% too small, and those of square-planar gold(III) up to 1.9 mm/s off, most of all where the measured one is near zero.", "Where the asymmetry is near 1, Vzz's sign and axis say little.", "The remaining notes are on the crystal's structure and ground state.", "Its volume ends 6% smaller than in the measured structure from which it began. The calculation leaves out thermal and zero-point expansion."]}, "run_times": {"this_property": ["r²SCAN+rVV10 single point with electric field gradients (72 atoms, 72 k-points): 99 s on 4 vCPUs (Intel Xeon).", "r²SCAN+rVV10 single point (72 atoms, 72 k-points): 1.9 min on 16 vCPUs (Intel Xeon).", "Together these used 37 vCPU-minutes."]}}